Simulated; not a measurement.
{"formula": "Bi3ScO6", "space_group": "R-3", "property": "point defect", "of": {"defect": "F on O's site", "site": ["O", "18f", 0.0213, 0.1723, 0.8767]}, "method": {"name": "HSE06 supercell at one k-point, with the atoms held where r²SCAN left them after a search in PBEsol, and corrected for its size", "program": "VASP 6.6.1, with our DFT code for the band gap and the permittivities, and pydefect 0.10.1 for the correction"}, "notes": ["Charges from +1 to −1 were calculated, in a supercell of 60 atoms whose images lie 10.2 Å apart. There, at one mean-value k-point, away from Γ, VASP relaxed twelve defect structures with PBEsol, and then, with r²SCAN, the best at each charge that the defect held. A relaxation stops, often at its first step in the second functional, once it is predicted to gain under 4 meV more in the first or 8 meV in the second, and that gain is counted. One that runs out of steps may have up to 50 meV left. The size correction (after Kumagai and Oba) uses a static permittivity of 19 to 36 by axis. Of two sites it is on the one that is lowest at a charge of +1, by 0.05 eV in PBEsol. Its other charges were started only there, and on another site its levels may differ.", "Only the nearest neighbours are listed, so longer bonds may be left out.", "In such a compound of Bi, HSE06's gap may be too wide as well as too narrow, and the levels' depths err with it.", "The remaining notes are on the crystal's structure and ground state.", "With spin–orbit coupling a gap in r²SCAN is usually too narrow, so it needn't be nearer the real one than the gap without."], "structure": {"cell": {"a": 10.219, "c": 10.647}, "sites": [["Bi", "18f", 0.0488, 0.2577, 0.2023], ["Sc", "3a", 0, 0, 0], ["Sc", "3b", 0, 0, 0.5], ["O", "18f", 0.0213, 0.1723, 0.8767], ["O", "18f", 0.0533, 0.1965, 0.3928]], "relaxed_in": "r²SCAN", "starting_structure": "a calculated one from the Alexandria database"}, "values": {"host_band_gap_eV": 3.46, "stable_charges": [1, -1], "transition_levels": [{"charges": "+1/-1", "above_valence_band_eV": 2.78, "below_conduction_band_eV": 0.68}]}, "ground_state": {"method": "r²SCAN", "program": "our DFT code", "energy_above_hull_meV_per_atom": 59, "magnetic_order": "none"}, "notes_on_the_results": {"notes": ["VASP then ran HSE06 on four of the defect's structures and on the perfect cell, with the atoms held. Those are the states that were stable in r²SCAN or might become so, and the hybrid hasn't tested any other charge. The valence-band top is the perfect cell's highest level, moved by r²SCAN's step from its k-point to the true top, and the gap of 3.5 eV is HSE06's by our DFT code. These values leave out spin–orbit coupling, which narrows the ground state's gap by 0.24 eV.", "As the Fermi level rises through the gap, the defect's charge goes from +1 to −1. (+1/−1) lies 2.78 eV above the valence-band top and 0.68 eV below the conduction-band bottom. It takes more than one electron at once (negative U), and there the charge 0 lies 0.22 eV higher.", "Counting from the valence-band top, the study from r²SCAN's energies, in the same gap, has (+1/−1) at 2.76 eV.", "At a charge of +1, it has 1 Sc at 2.14 Å and 1 Bi at 2.54 Å, where O had 1 Sc at 2.12 Å and 2 Bi at 2.21 to 2.40 Å (of which 1 Bi is now 2.62 Å away). At a charge of −1, it has 1 Sc at 2.09 Å, where O had 1 Sc at 2.12 Å and 2 Bi at 2.21 to 2.40 Å (of which 2 Bi are now 2.64 to 3.18 Å away), and lies 0.6 Å off the site.", "The remaining notes are on the crystal's structure and ground state.", "Without spin–orbit coupling, a wide gap in r²SCAN of an oxide of Bi is typically within about 10% of the measured edge of absorption."], "on_the_method": {"known_error": "Twenty donors' levels were 0.13 eV from measured ones on average, but the eight deeper than 0.1 eV were 0.3 off and the worst 1.2."}}, "run_times": {"this_property": ["Our DFT code, r²SCAN single point (20 atoms, 54 k-points): 15 s on 4 vCPUs (Intel Xeon 6975P-C).", "Our DFT code, HSE06 single point with band energies (20 atoms, 54 k-points, bands at 1 k-point): 1.8 min on 16 vCPUs (AMD EPYC).", "Our DFT code, r²SCAN single point with band energies (20 atoms, 81 k-points, bands at 4 k-points): 17 s on 4 vCPUs (AMD EPYC).", "Our DFT code, r²SCAN DFPT Γ-point phonons, permittivity and Born charges with their ground state (20 atoms, 54 k-points, further k-points of its own for the field's response): 67 s on 16 vCPUs (AMD EPYC).", "pydefect, finite-size charge corrections, 21 runs: 2 to 3 s each on 4 vCPUs, summing to 55 s.", "Its runs, timed or not, include those on the perfect crystal, and the semilocal search for the defect's structures."]}}